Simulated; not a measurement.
{"formula": "Sc5MgIr4", "space_group": "P4/mmm", "property": "optical response and colour of a metal", "method": {"name": "r²SCAN", "program": "dft", "known_error": "In our tests on 21 metals, its reflectance near 633 nm missed the measured one by 4 percentage points in the median, but by 19 to 28 in copper, TiN and AuAl₂, and in an earlier test by 38 in VN."}, "notes": ["The spectrum is that of independent particles, without local fields or spin–orbit coupling. The free electrons' damping isn't calculated, but taken as 0.1 eV. The transitions between bands are smeared by 0.1 eV, and their lifetimes, which would smooth peaks and dips, are left out.", "A reflectance is a flat surface's at normal incidence, and the colour is that of its mirror reflection in daylight. They and ε are means over polarisations. The film is free-standing and has that mean ε, and the sunlight is AM1.5G. The sphere is far smaller than the wavelength, and a value for a range is a mean over photon energy. The dip is the lowest clear local minimum from 390 to 750 nm, and its place is only rough.", "The lowest plasmon is taken as the first energy at which ε₁ rises through zero with an ε₂ under 2, or under 5 if that zero is sharp. The strongest peak of energy loss can lie far higher. Over 8 eV ε₁ often grazes zero, so the plasmon can be many eV wide, and another zero could have counted. Its energy hasn't been tested against measurement."], "caution": "The crystal's structure or ground state is in some doubt; see the notes after the results.", "structure": {"cell": {"a": 3.215, "c": 17.286}, "sites": [["Sc", "1a", 0, 0, 0], ["Sc", "2g", 0, 0, 0.1866], ["Sc", "2g", 0, 0, 0.3722], ["Mg", "1d", 0.5, 0.5, 0.5], ["Ir", "2h", 0.5, 0.5, 0.0938], ["Ir", "2h", 0.5, 0.5, 0.2833]], "relaxed_in": "r²SCAN", "starting_structure": "a calculated one from the Alexandria database"}, "values": {"unscreened_plasma_energy_of_free_electrons_eV": 3.39, "least_unscreened_plasma_energy_over_polarisations_eV": 3.31, "polarisation_of_plasmon_and_onset": "none, as they are those of the mean ε", "lowest_plasmon_eV": 12.75, "interband_onset_eV": null, "reflectance_percent": {"450 nm": 35, "550 nm": 50, "633 nm": 61, "650 nm": 62}, "permittivity_at_633_nm": {"ε1": -7.9, "ε2": 14}, "dip_in_reflectance": {"wavelength_nm": 390, "reflectance_percent": 31}, "interband_ε2": {"0.5 eV": 74, "0.75 eV": 59, "1 eV": 59, "1.25 eV": 36, "1.5 eV": 24, "2 eV": 13, "3 eV": 7.9, "5 eV": 18}, "plasmonic_quality_−ε1/ε2_at_633_nm": 0.57, "colour_CIELAB": {"L*": 77, "a*": 3, "b*": 17, "C*": 18}, "sunlight_absorbed_by_an_opaque_piece_percent": 40, "daylight_through_a_10_nm_film_percent": 38, "width_of_hyperbolic_range_eV": 0.0, "absorption_of_a_small_sphere_in_water_um2_per_um3": {"400 to 700 nm": 22, "700 to 1350 nm": 4.6}, "mean_interband_ε2_from_800_to_2500_nm": 50}, "ground_state": {"method": "r²SCAN", "program": "dft", "energy_above_hull_meV_per_atom": 31, "magnetic_order": "none"}, "notes_on_the_results": {"notes": ["The free electrons' plasma energy is 3.39 eV (3.4 across c and 3.3 along c). The mean ε₁ first rises through zero at 0.77 eV, but with an ε₂ of 61 that is too damped to count as a plasmon. The lowest zero that is sharp, or has little loss, is the plasmon at 12.75 eV.", "Up to 8 eV, the mean ε₂ of the transitions between bands has a local peak of 18 at 4.8 eV. It is already over 1 at 0.3 eV, the lowest energy that is looked at, so no onset is given. A clear window, in which it stays under 1 just above the plasmon, is looked for only where the plasmon lies under 5 eV.", "At 633 nm, depending on the polarisation, it reflects 60% across c and 64% along c, a contrast of 4 points.", "Between 0.5 and 5 eV, a small sphere of it in water absorbs with its most prominent peak at 2.56 eV, where its cross-section for each volume is 29 μm² per μm³ and ε is −2.7 + 8.0i for the polarisation that absorbs most. The sphere's plasmon needs ε₁ near −3.5 and a small ε₂.", "From 0.36 eV to 0.97 eV, ε₁ is negative for one polarisation and positive for another, and that is the widest of several such stretches. But to count as hyperbolic it has to be larger in size than ε₂ in both, and no such range is 0.05 eV wide. Within that stretch it comes nearest at 0.46 eV, where ε is −20 + 85i across c and 15 + 83i along c.", "The remaining notes are on the crystal's structure and ground state.", "Started from a learned potential's guess instead, DFT relaxes the crystal into another form, with space group P4/mmm and 18.31 Å³ per atom, which is 6 meV per atom lower, and which the energy above the hull doesn't count."]}, "run_times": {"this_property": ["r²SCAN single point with independent-particle optics (10 atoms, 392 k-points, 167 bands, k·p interpolation between the k-points): 3.1 min on 4 vCPUs (Intel Xeon)."]}}